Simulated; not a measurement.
{"formula": "ThFe5", "space_group": "P6/mmm", "property": "surface energy and work function", "of": {"face": "(1 0 -1 1)", "terminations": ["Fe, with Fe at 0.50 Å and Fe at 1.00 Å beneath it as cut", "ThFe2, with Fe at 1.00 Å beneath it as cut"]}, "method": {"name": "r²SCAN on a slab", "program": "dft", "known_error": "In our r²SCAN tests on four faces of Fe and Ni, work functions were 0.25 to 1.0 eV too low, and Fe's mean surface energy matched measurement; other magnets' are untested."}, "notes": ["The slab was started in the crystal's magnetic order, and no other was tried at the face.", "The surface stress is rough: in our test on one face of a metal, it went from 0.8 to 1.9 N/m with the mesh and the thickness.", "The moments are sizes, for each element's outermost atoms, however deep those lie. Each is within a sphere whose radius is about 0.4 of its atom's shortest bond, so a change in that bond at the face changes the value by that alone.", "The cut breaks 29.4 Fe–Fe (2.51 to 2.94 Å) and 29.4 Th–Fe (2.94 to 3.26 Å) bonds per nm², for the two new faces together.", "The slab's two sides differ, so its energy and stress are their means, and any pair of numbers is in the order of the terminations.", "The slab is bare and stoichiometric. A learned potential (PET-OMat) chose its cut and starting positions, from which r²SCAN relaxed it, with its middle held. A reconstruction may have been missed, and no other thickness was tried.", "The values leave out spin–orbit coupling.", "The remaining notes are on the crystal's structure and ground state.", "r²SCAN puts the magnetic metals Cr, Fe and Co too low in energy beside many of their compounds, so one that has been made can seem unstable, most of all where that element is among its competing phases.", "r²SCAN can give a metal moments that are too large, or that the real one lacks, and can choose the wrong order."], "values": {"mean_surface_energy_J_per_m2": 2.06, "work_function_eV": [3.85, 3.3], "mean_tensile_surface_stress_averaged_over_directions_N_per_m": 1.1, "outer_atoms_move_out_from_slab_middle_A": [{"Fe": -0.13}, {"Fe": -0.1, "Th": -0.18}], "moment_within_spheres_of_topmost_atoms_μB": [{"Fe": 2.93, "Th": 0.4}, {"Fe": 2.9, "Th": 0.42}], "their_moment_within_spheres_in_the_crystal_μB": [{"Fe": 2.6, "Th": 0.4}, {"Fe": 2.69, "Th": 0.4}]}, "structure": {"cell": {"a": 5.097, "c": 4.07}, "sites": [["Th", "1a", 0, 0, 0], ["Fe", "2c", "1/3", "2/3", 0], ["Fe", "3g", 0.5, 0, 0.5]], "relaxed_in": "r²SCAN", "starting_structure": "a measured one from the Crystallography Open Database", "slab": {"atoms": 24, "thickness_A": 12.0, "surface_cell": {"a": 5.1, "b": 6.52, "gamma": 67.0}}}, "ground_state": {"method": "r²SCAN", "program": "dft", "energy_above_hull_meV_per_atom": 17, "magnetic_order": "ferromagnetic"}, "notes_on_the_results": {"notes": ["Another cut of this face gives 2.04 J/m², as the mean of its two sides.", "Another cut of this face gives 2.05 J/m²."]}, "run_times": {"this_property": ["The learned potential PET-OMat, first guess at the structure, which DFT may not use (6 atoms): 11 s on 4 vCPUs (AMD EPYC).", "The learned potential PET-OMat, screening and relaxations of candidate slabs, 3 runs (at most 96 atoms): from 35 s (1 face) to 3.1 min (12 faces) on 16 vCPUs, summing to 4.4 min.", "r²SCAN relaxation in a fixed cell, 5 runs (spin-polarised, cell with vacuum): from 30 s (18 atoms, 64 k-points, 4 steps) to 6.3 min (48 atoms, 24 k-points, 5 steps) on 16 vCPUs (AMD EPYC), summing to 15 min.", "r²SCAN single point, 7 runs (spin-polarised): from 30 s (6 atoms, 2,662 k-points) to 8.9 min (48 atoms, 54 k-points, cell with vacuum) on 16 vCPUs (AMD EPYC), summing to 20 min.", "r²SCAN single point, 2 runs (6 atoms, spin-polarised): 30 s (1,936 k-points) and 1.9 min (2,310 k-points) on 4 vCPUs (AMD EPYC).", "Together these used 11 vCPU-hours.", "These runs were for 5 cuts of its faces together."]}}